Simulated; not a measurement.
{"formula": "Mg2Sn2As3P", "space_group": "C2", "property": "point defect", "of": {"defect": "Mg vacancy"}, "method": {"name": "r²SCAN+rVV10 supercell at one k-point, searched from several starting structures in PBEsol, corrected for its size, and set against HSE06's band edges", "program": "VASP 6.6.1, with our DFT code for the band edges and the permittivity, and pydefect 0.10.1 for the correction", "known_error": "This sort of defect wasn't checked systematically, but donors' levels deeper than 0.1 eV were 0.4 eV from measured ones on average, and anion vacancies' 0.6 eV; formation energies were 0.5 eV off for Schottky and Frenkel pairs, nearly all in halides, and a like calculation of neutral oxygen vacancies was 0.8 eV off."}, "notes": ["Charges from +2 to −2 were calculated, in a supercell of 48 atoms whose images lie 11.2 Å apart. There, at one mean-value k-point, away from Γ, VASP relaxed 36 defect structures with PBEsol, and then, with r²SCAN+rVV10, the best at each charge that the defect held. A relaxation stops, often at its first step in the second functional, once it is predicted to gain under 4 meV more in the first or 8 meV in the second, and that gain is counted. One that runs out of steps may have up to 50 meV left. The size correction (after Kumagai and Oba) uses a static permittivity of 11.3 to 12.2 by axis.", "The remaining notes are on the crystal's structure and ground state.", "The gap in r²SCAN+rVV10 is typically 20 to 30% too narrow, by our tests."], "caution": "Some of these results are doubtful; see the notes after them.", "structure": {"cell": {"a": 13.186, "b": 6.044, "c": 6.004, "beta": 116.86}, "sites": [["Mg", "4c", 0.121, 0, 0.8629], ["Sn", "4c", 0.1242, 0.5105, 0.3777], ["As", "2a", 0, 0.2578, 0], ["As", "4c", 0.2502, 0.2579, 0.7533], ["P", "2b", 0, 0.7493, 0.5]], "relaxed_in": "r²SCAN+rVV10", "starting_structure": "a calculated one from the Open Quantum Materials Database"}, "values": {"host_band_gap_eV": 1.49, "stable_charges": [2, 1, 0, -2], "transition_levels": [{"charges": "+2/+1", "above_valence_band_eV": 0.26, "below_conduction_band_eV": 1.23}, {"charges": "+1/0", "above_valence_band_eV": 0.55, "below_conduction_band_eV": 0.94}, {"charges": "0/-2", "above_valence_band_eV": 0.69, "below_conduction_band_eV": 0.79}], "formation_energy_with_fermi_level_at_valence_band_top_eV": {"+2": 1.58, "+1": 1.83, "0": 2.38, "-1": 3.19, "-2": 3.77}, "formation_energy_with_fermi_level_in_mid_gap_eV": 2.28, "growth_for_these_energies": {"favours_the_defect": "most", "chemical_potentials_from_elements_at_0_K_eV": {"Mg": -1.23}, "in_equilibrium_with": ["solid Mg₃P₂ from the Materials Project", "solid MgP₄ from the Materials Project"]}, "unpaired_electrons": {"+2": 0, "+1": 1, "0": 0, "-2": 0}, "capture_of_a_carrier": {"charge_before": -1, "captures": "hole", "zero_phonon_line_eV": 0.81, "relaxation_energy_eV": 0.25, "mean_phonon_energy_meV": null, "huang_rhys_factor": null, "classical_barrier_to_nonradiative_capture_eV": null, "emission_peak_if_radiative_eV": 0.56, "emission_width_at_300_K_eV": 0.27}}, "ground_state": {"method": "r²SCAN+rVV10", "program": "our DFT code", "energy_above_hull_meV_per_atom": 2, "magnetic_order": "none"}, "notes_on_the_results": {"notes": ["Aligned by the mean electrostatic potential, HSE06's valence-band top lies 0.20 eV below r²SCAN+rVV10's, and its conduction-band bottom 0.11 eV above r²SCAN+rVV10's, whose gap is 1.17 eV with the supercell's settings. These values leave out spin–orbit coupling, which narrows the ground state's gap by 0.05 eV. Unless it is said below, a deep level stays put while those edges move, so its depth changes by that edge's shift.", "The level (0/−2) takes more than one electron at once (negative U), and there the charge −1 lies 0.12 eV higher.", "At a charge of −2, its nearest P (at first 2.54 Å away) moves about 0.2 Å inwards, and its 3 nearest As (at first 2.61 Å away) move about 0.3 Å inwards. At a charge of 0, one As atom nearby moves 2.5 Å, into the empty site, and then has 1 P at 2.44 Å and 2 As at 2.51 to 2.54 Å. At a charge of +1, with one unpaired electron and 53% of the atoms' spin on two Sn and one As, one As atom nearby moves 2.5 Å, into the empty site, and then has 1 P at 2.43 Å and 2 As at 2.51 to 2.54 Å. At a charge of +2, one P atom nearby moves 2.6 Å, into the empty site, and then has 3 As at 2.38 to 2.42 Å.", "These energies put the crystal 2 meV per atom above its competing phases of other formulas, which is within the functional's error, so it is taken as level with them, which narrows the chemical potentials' range or fixes them.", "At a charge of −1 the defect can capture a hole from the valence-band top, which frees 0.81 eV. The atoms then rearrange, by 20.2 amu^½ Å in mass-weighted distance, and give 0.25 eV to phonons, so the emission peaks at 0.56 eV. Of that relaxation, 0.03 eV is the correction for the cell's size, mostly for the ions' polarisation beyond it. The motion and its forces are only those within the cell. An atom moves by 1.5 Å or more, so that distance is too long if a like site lies nearer. By the forces that set off that motion, the phonons' mean energy is 7 meV, and so the Huang–Rhys factor is 34. That makes the band 0.10 eV wide at half its height in the cold, and 0.27 eV at 300 K. The two states' parabolas cross 0.31 eV up, which is the classical barrier to capture without light. Any error in HSE06's gap passes into these energies. This capture is at the level (0/−1), 0.81 eV above the valence-band top and 0.68 eV below the conduction-band bottom. That isn't among the levels above, since the state at a charge of −1 misses being stable by 0.12 eV where it comes nearest. In that state, with one unpaired electron and 42% of the atoms' spin on two As, its nearest P (at first 2.54 Å away) moves about 0.25 Å inwards, and its 3 nearest As (at first 2.61 Å away) move about 0.35 Å inwards. One pair of parabolas doesn't describe so long a move, so the phonons' energy, the Huang–Rhys factor and the barrier can't be trusted. In our tests in GaN, this method's emission peaks were 0.15 to 0.9 eV too low.", "At a charge of 0 or above, the vacancy's holes can bond the anions around it in many ways. So further starting structures brought those anions together, or moved one towards the empty site. The most promising new structures, if any, were also relaxed in r²SCAN+rVV10, and count where it finds them clearly lower. A still lower one isn't ruled out. That near the valence-band top, and at so high a charge, (+2/+1) may not lie in the gap at all, given the error of the correction for the cell's size.", "At a charge of 0 and +1 it has in effect become As on Mg's site beside a vacancy of As. At a charge of +2 it has in effect become P on Mg's site beside a vacancy of P. No barrier to that change was calculated, so a plain vacancy may persist, with other levels. Only the nearest neighbours are listed, so longer bonds may be left out."]}, "run_times": {"this_property": ["Our DFT code, r²SCAN single point, 2 runs (8 atoms): 10 s (50 k-points) and 17 s (200 k-points) on 4 vCPUs (AMD EPYC).", "Our DFT code, r²SCAN single point with band energies, 3 runs (8 atoms): from 8 s (50 k-points, bands at 5 k-points) to 20 s (50 k-points, bands at 106 k-points) on 4 vCPUs (AMD EPYC), summing to 47 s.", "Our DFT code, HSE06 single point with band energies (8 atoms, 75 k-points, bands at 3 k-points): 2.0 min on 16 vCPUs (AMD EPYC).", "Our DFT code, r²SCAN DFPT Γ-point phonons, permittivity and Born charges with their ground state (8 atoms, 120 k-points, 8×8×8 k-mesh for the density and further k-points of its own for the field's response): 2.8 min on 16 vCPUs (AMD EPYC).", "pydefect, finite-size charge corrections, 29 runs: 2 to 3 s each on 4 vCPUs (AMD EPYC), summing to 74 s.", "Its runs, timed or not, include those on the perfect crystal, and any on an element, but not those behind its hull of competing phases."]}}